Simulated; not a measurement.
{"series": "Al(CH3)ClF* → AlClF* + CH3*, on the clean faces of conductors", "what_changes": "the face", "about": "These values are gathered from the members' own records, and the series may have further members that aren't given here. A pair of members is compared in the methods that have both. The methods disagree on it if two put it in opposite orders, each by more than any stated margin, and it's otherwise too close to tell if one is within that margin. Signs are counted likewise. A percentage is null where the mean size is within the margin. Agreement between methods doesn't show that they're right.", "quantities": [{"quantity": "the reaction's energy, in eV", "methods_and_checks": ["Plane-wave PAW DFT. rev-vdW-DF2 made the structures and vibrations, from starts that learned potentials proposed, and r²SCAN+rVV10, optB88-vdW and RPBE are single points on those structures. optB88-vdW is close kin to rev-vdW-DF2, so their agreement shows little, and RPBE has no dispersion, so it binds large fragments too weakly. A star marks what is adsorbed. Each fragment is alone in its cell on a clean face, where a film that grows is crowded and rough. Energies are electronic, with no zero-point energy unless they say so. Against 9 binding energies of H, O and small molecules on Ru, Rh and Ir, derived from measurements, the mean absolute error was 0.33 eV (29% of the mean size) in rev-vdW-DF2, 0.49 (43%) in r²SCAN+rVV10, 0.33 (29%) in optB88-vdW and 0.29 (25%) in RPBE. In rev-vdW-DF2, all of them were too strong. RPBE's error is mostly that of NH₃ and two alkanes, which it binds too weakly or not at all. In rev-vdW-DF2, 7 differences between them of over 0.2 eV (0.61 on average) were 25% off, and 100% had the right sign. So rev-vdW-DF2 missed our pass mark (0.2 eV and 25%, with differences under 50% off and 85% right in sign). Trends between faces are barely tested. No measured case had a halogen, a precursor or a large ligand, or was on Mo or a compound. In all 26 whole reactions that were checked against tabulated enthalpies (of metal halides, carbonyls and RuO₄), all four methods put the way from the gaseous precursor to the film too far uphill, by a mean 1.6 to 1.9 eV a molecule (47% to 57% of the mean size). Their spread doesn't show this error, and how it's shared among the steps is unknown."], "members": [{"member": "Al₃Ta(110)", "rev-vdW-DF2": 0.73, "r²SCAN+rVV10": 0.83, "optB88-vdW": 0.73, "RPBE": 0.61}, {"member": "Al₃Ti(110)", "rev-vdW-DF2": 0.45, "r²SCAN+rVV10": 0.5, "optB88-vdW": 0.44, "RPBE": 0.34}, {"member": "D0₂₃-ZrAl₃(110)", "rev-vdW-DF2": 0.4, "r²SCAN+rVV10": 0.47, "optB88-vdW": 0.41, "RPBE": 0.3}, {"member": "IrAl(110)", "rev-vdW-DF2": -0.13, "r²SCAN+rVV10": -0.13, "optB88-vdW": -0.08, "RPBE": -0.18}, {"member": "RhAl(110)", "rev-vdW-DF2": 0.08, "r²SCAN+rVV10": 0.02, "optB88-vdW": 0.18, "RPBE": 0.14}, {"member": "RuAl(100)", "rev-vdW-DF2": 0.73, "r²SCAN+rVV10": 1.14, "optB88-vdW": 0.69, "RPBE": 0.71}, {"member": "RuAl(110)", "rev-vdW-DF2": -0.07, "r²SCAN+rVV10": -0.13, "optB88-vdW": 0.08, "RPBE": 0.04}, {"member": "γ-TiAl(110)", "rev-vdW-DF2": 0.41, "r²SCAN+rVV10": 0.47, "optB88-vdW": 0.41, "RPBE": 0.32}], "agreement": {"margin": 0.05, "all methods but RPBE": {"on_each_member's_sign": {"agree": 6, "disagree": 1, "too_close_to_tell": 1}, "on_each_pair's_order": {"agree": 23, "disagree": 0, "too_close_to_tell": 5}}, "all methods": {"on_each_member's_sign": {"agree": 6, "disagree": 1, "too_close_to_tell": 1}, "on_each_pair's_order": {"agree": 23, "disagree": 0, "too_close_to_tell": 5}}, "r²SCAN+rVV10 against rev-vdW-DF2": {"on_each_member's_sign": {"agree": 7, "disagree": 0, "too_close_to_tell": 1}, "on_each_pair's_order": {"agree": 23, "disagree": 0, "too_close_to_tell": 5}, "mean_difference": 0.0712, "mean_absolute_difference_as_percent_of_the_mean_size": 27.0, "mean_absolute_difference_in_changes_between_members_as_percent_of_their_mean_size": 38.7}, "optB88-vdW against rev-vdW-DF2": {"on_each_member's_sign": {"agree": 7, "disagree": 1}, "on_each_pair's_order": {"agree": 24, "disagree": 0, "too_close_to_tell": 4}, "mean_difference": 0.0325, "mean_absolute_difference_as_percent_of_the_mean_size": 12.0, "mean_absolute_difference_in_changes_between_members_as_percent_of_their_mean_size": 18.3}, "RPBE against rev-vdW-DF2": {"on_each_member's_sign": {"agree": 7, "disagree": 0, "too_close_to_tell": 1}, "on_each_pair's_order": {"agree": 24, "disagree": 0, "too_close_to_tell": 4}, "mean_difference": -0.04, "mean_absolute_difference_as_percent_of_the_mean_size": 22.0, "mean_absolute_difference_in_changes_between_members_as_percent_of_their_mean_size": 24.6}}}, {"quantity": "the barrier, as the rise from the reactants to the highest of them, the top and the products, in eV", "methods_and_checks": ["Plane-wave PAW DFT. rev-vdW-DF2 made the structures and vibrations, from starts that learned potentials proposed, and r²SCAN+rVV10, optB88-vdW and RPBE are single points on those structures. optB88-vdW is close kin to rev-vdW-DF2, so their agreement shows little, and RPBE has no dispersion, so it binds large fragments too weakly. A star marks what is adsorbed. Each fragment is alone in its cell on a clean face, where a film that grows is crowded and rough. Energies are electronic, with no zero-point energy unless they say so. Against 15 barriers of small molecules on Ru, Rh, Ir and NiAl, derived from measurements (three are those of functionals that match molecular beams, one of them RPBE), the mean absolute error was 0.41 eV (46% of the mean size) in rev-vdW-DF2, 0.50 (55%) in r²SCAN+rVV10, 0.35 (39%) in optB88-vdW and 0.16 (18%) in RPBE. On average rev-vdW-DF2 put the 7 from the gas 0.56 eV (77%) too low, the 5 splittings on the surface 0.29 eV (31%) too low and the 3 recombinations 0.28 eV (22%) too high. In rev-vdW-DF2, 29 differences between them of over 0.2 eV (0.87 on average) were 58% off, and 86% had the right sign. So rev-vdW-DF2 missed our pass mark (0.2 eV and 25%, with differences under 50% off and 85% right in sign). RPBE met it. Trends between faces are barely tested. No measured case had a halogen, a precursor or a large ligand, or was on Mo or a silicide. In all 26 whole reactions that were checked against tabulated enthalpies (of metal halides, carbonyls and RuO₄), all four methods put the way from the gaseous precursor to the film too far uphill, by a mean 1.6 to 1.9 eV a molecule (47% to 57% of the mean size). Their spread doesn't show this error, and how it's shared among the steps is unknown."], "members": [{"member": "Al₃Ta(110)", "rev-vdW-DF2": 0.87, "r²SCAN+rVV10": 0.93, "optB88-vdW": 0.91, "RPBE": 0.92}, {"member": "Al₃Ti(110)", "rev-vdW-DF2": 0.45, "r²SCAN+rVV10": 0.5, "optB88-vdW": 0.44, "RPBE": 0.41}, {"member": "D0₂₃-ZrAl₃(110)", "rev-vdW-DF2": 0.4, "r²SCAN+rVV10": 0.47, "optB88-vdW": 0.41, "RPBE": 0.38}, {"member": "IrAl(110)", "rev-vdW-DF2": 0.34, "r²SCAN+rVV10": 0.36, "optB88-vdW": 0.4, "RPBE": 0.33}, {"member": "RhAl(110)", "rev-vdW-DF2": 0.28, "r²SCAN+rVV10": 0.25, "optB88-vdW": 0.34, "RPBE": 0.34}, {"member": "RuAl(100)", "note": "On the lowest proposed path DFT found no saddle, and its start relaxed straight to the products. ", "r²SCAN+rVV10": 1.49, "optB88-vdW": 1.05, "RPBE": 0.94}, {"member": "RuAl(110)", "rev-vdW-DF2": 0.19, "r²SCAN+rVV10": 0.13, "optB88-vdW": 0.27, "RPBE": 0.25}, {"member": "γ-TiAl(110)", "r²SCAN+rVV10": 0.64, "optB88-vdW": 0.62, "RPBE": 0.61}]}]}